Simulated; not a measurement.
{"formula": "LaPdGa3", "space_group": "I-4m2", "property": "plasma frequency and Fermi velocity", "method": {"name": "r²SCAN", "program": "The DFT code and BoltzTraP2 26.3.1", "known_error": "In our tests on 28 metals, its plasma frequencies missed the measured ones by 13% in the median and were mostly too high, most of all in the magnets Fe and FeSn, at 1.7 and 2.6 times the measured."}, "notes": ["BoltzTraP2 interpolated the bands from 180 irreducible k-points. The sums over the Fermi surface are at 300 K, without spin–orbit coupling. The plasma frequency is Drude's, unscreened. All electrons are taken to have one mean free path λ, which isn't calculated. Correlations that make electrons heavier are left out."], "structure": {"cell": {"a": 4.304, "c": 10.622}, "sites": [["La", "2a", 0, 0, 0], ["Pd", "2c", 0, 0.5, 0.25], ["Ga", "2d", 0, 0.5, 0.75], ["Ga", "4e", 0, 0, 0.3813]], "relaxed_in": "r²SCAN", "starting_structure": "a calculated one from the Materials Project"}, "values": {"plasma_frequency_eV": 4.91, "rms_fermi_velocity_1e5_m_per_s": 6.98, "resistivity_times_mean_free_path_1e-16_ohm_m2": 14.9, "lowest_plasma_frequency_eV": 4.72, "highest_plasma_frequency_eV": 5.26, "resistivity_times_mean_free_path_along_best_axis_1e-16_ohm_m2": 12.8, "resistivity_times_mean_free_path_along_worst_axis_1e-16_ohm_m2": 16.2}, "ground_state": {"method": "r²SCAN", "program": "dft", "energy_above_hull_meV_per_atom": 47, "magnetic_order": "none"}, "notes_on_the_results": {"notes": ["The plasma frequency is 4.72 eV in the ab plane and 5.26 along c, with a root mean square of 4.91. On their own k-mesh, these sums have 0.37 states per eV and atom at the Fermi level.", "The resistivity times λ is 16.2 × 10⁻¹⁶ Ω m² in the ab plane and 12.8 along c, with a harmonic mean of 14.9.", "The remaining notes are on the crystal's structure and ground state.", "The crystal lies 47 meV per atom above another structure of this formula, one built by analogy in space group Cmcm."]}, "run_times": {"this_property": ["r²SCAN single point with band energies, 3 runs (5 atoms, 512 k-points): from 10 s (bands at 89 k-points) to 18 s (bands at 320 k-points) on 4 vCPUs, summing to 41 s.", "BoltzTraP2, band interpolation and Boltzmann transport, 2 runs (5 atoms, 3 bands): 5 s (89 irreducible k-points) and 6 s (180 irreducible k-points) on 4 vCPUs (AMD EPYC).", "Together these used 3.5 vCPU-minutes."]}}